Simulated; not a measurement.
{"formula": "YIn2SnSe4", "space_group": "P2/m", "property": "Mössbauer parameters", "of": {"nucleus": "119Sn"}, "method": {"name": "r²SCAN+rVV10", "program": "dft", "known_error": "In our tests its isomer shifts missed 27 measured ones by 0.12 mm/s on average, and its splittings were typically a quarter off, and too large for tin(II)."}, "notes": ["The parameters are for atoms at rest. Velocities are for the γ ray of 23.87 keV. The splitting has the sign of eQVzz, for the excited level's tabulated quadrupole moment Q of −132 mb (Stone, IAEA, INDC(NDS)-0833, 2021).", "The isomer shift is against CaSnO₃ or SnO₂, from the density at the nucleus by a straight line that is fitted to the measured shifts of 27 sites. How well it ranks similar crystals hasn't been tested.", "Spin–orbit coupling is left out, which can move the gradients at and beside In and Sn. In our tests it moved some heavy elements' by next to nothing, and Bi's in Bi₂Se₃ by over half."], "values": {"sites": {"Sn": {"isomer_shift_mm_per_s": 3.61, "quadrupole_splitting_mm_per_s": -0.16, "Vzz_1e21_V_per_m2": 1.93, "asymmetry": 0.41, "Vzz_axis": "towards a neighbouring Se"}}}, "structure": {"cell": {"a": 7.409, "b": 4.096, "c": 7.469, "beta": 108.43}, "sites": [["Y", "1a", 0, 0, 0], ["In", "1f", 0, 0.5, 0.5], ["In", "1g", 0.5, 0, 0.5], ["Sn", "1e", 0.5, 0.5, 0], ["Se", "2m", 0.2365, 0, 0.7578], ["Se", "2n", 0.2282, 0.5, 0.227]], "relaxed_in": "r²SCAN+rVV10", "starting_structure": "a calculated one from the Alexandria database"}, "ground_state": {"method": "r²SCAN+rVV10", "program": "dft", "energy_above_hull_meV_per_atom": 126, "magnetic_order": "none"}, "notes_on_the_results": {"notes": ["By Löwdin's projections, Sn's valence shell holds 1.86 s and 1.74 p electrons, of which the p orbital along the axis of Vzz holds 0.57 electrons, and the two across it 0.58 each on average. These counts move charge from anions to cations, so they compare only between sites with like neighbours, and to about 0.03 electron. In our tests an imbalance of under 0.2 electron followed the gradient poorly. In a few test crystals an s electron was worth about +3.6 mm/s of shift, and a p electron −0.4."]}, "run_times": {"this_property": ["r²SCAN+rVV10 single point with electric field gradients, 2 runs (8 atoms): 15 s (864 k-points) and 41 s (1,760 k-points) on 16 vCPUs (AMD EPYC).", "r²SCAN+rVV10 single point (8 atoms, 384 k-points): 11 s on 16 vCPUs (AMD EPYC).", "Together these used 18 vCPU-minutes."]}}